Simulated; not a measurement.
{"formula": "ZrSe2", "space_group": "P-3m1", "property": "relaxed structure and ground state", "method": {"name": "OFR2", "program": "VASP 6.6.1", "in_general": "The crystal is relaxed with density functional theory in VASP, a plane-wave PAW code, using OFR2, a meta-GGA functional that takes the density's Laplacian in place of the orbitals' kinetic energy, with spin. DFT starts from a learned potential's guess (PET-MAD or PET-OMat) where that lies near the starting structure, and from the starting structure too where the guess goes far. A few collinear magnetic orders are tried wherever a moment survives, and the relaxation keeps the starting symmetry unless such an order lowers it. All this is at 0 K, for perfectly ordered crystals, without zero-point energy, spin–orbit coupling, a Hubbard U or long-range dispersion forces. VASP gives the energies, forces and stresses, and our own optimiser moves the atoms and the cell, with the stress corrected for the finite cutoff. In our tests 14 of 17 magnets with up to four atoms gave a result, for 4 to 38 core-hours each, and most larger ones hadn't after three hours on 16 CPUs. Its stress missed its energy's slope by enough to move the volumes of elemental H, Mn and Fe by 4 to 5%, and its forces on Zr were noisy by up to 0.08 eV/Å. Two elements that it doesn't take here converged in it to energies that seem too low by over 0.1 eV per atom, and a compound could do the same.", "caveats": ["In our tests this functional took one or more elements, which it isn't run on, to energies that seem too low by over 0.1 eV per atom. A compound could do the same."]}, "structure": {"cell": {"a": 3.764, "c": 6.234}, "sites": [["Zr", "1a", 0, 0, 0], ["Se", "2d", "1/3", "2/3", 0.2526]], "relaxed_in": "OFR2", "starting_structure": "a calculated one from the Materials Project", "before_relaxation": {"space_group": "P-3m1", "cell": {"a": 3.811, "c": 6.4}, "sites": [["Zr", "1a", 0, 0, 0], ["Se", "2d", "1/3", "2/3", 0.2441]]}}, "values": {"volume_Å3_per_atom": 25.5, "density_g_per_cm3": 5.41, "formation_energy_eV_per_atom": -1.476, "band_gap_eV": 0.49, "least_direct_gap_eV": 1.27, "magnetic_order": "none"}, "notes_on_the_results": {"notes": ["Relaxed ZrSe₂: space group P-3m1, 3 atoms in the primitive cell, 25.50 Å³ per atom, 5.41 g/cm³", "Neighbours: Zr has 6 Se at 2.68 Å [ZrSe₆ octahedron]. Se has 3 Zr at 2.68 Å. The shortest Zr–Zr distance is 3.76 Å.", "The strongest bonds, judged by their lengths, form layers, and the shortest contact between those is Se–Se at 3.77 Å.", "Formation energy: −1.476 eV per atom, from hcp Zr (space group P6_3/mmc) and trigonal Se (space group P3_121).", "Magnetism: no moments survive from a start with parallel spins.", "Band gap (OFR2): 0.49 eV, indirect, from Γ to L. The least direct gap is 1.27 eV, at Γ."]}, "run_times": {"this_calculation": ["VASP, OFR2 single point, 2 runs (3 atoms): 13 min (288 k-points) and 14 min (75 k-points, spin-polarised, light settings) on 4 vCPUs (AMD EPYC).", "The learned potential PET-OMat, finite-difference Hessian to precondition DFT's relaxation, 2 runs (3 atoms): 11 s each on 4 vCPUs (AMD EPYC).", "VASP, OFR2 relaxation, 2 runs (3 atoms): 11 min (144 k-points, 6 steps) and 17 min (288 k-points, 3 steps) on 4 vCPUs (AMD EPYC).", "VASP, OFR2 single point with band energies (3 atoms, 288 k-points, bands at 235 k-points): 8.2 min on 4 vCPUs (AMD EPYC).", "Together these used 4.3 vCPU-hours."]}}